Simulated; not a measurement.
{"formula": "V12FeAl3", "space_group": "Pmmm", "property": "magnetic ground state among collinear orders", "method": {"name": "r²SCAN", "program": "dft", "known_error": "On metals of V to Ni other than oxides and halides in our tests, it told rightly whether a magnet has a net moment or is an antiferromagnet in 82 of 96, made strong magnets' net moments 14% too large on average, and gave moments to 13 of 22 that have no magnetic order. Its competing phases and elements may have used any of our builds. Put on one zero, their energies agreed within 0.13 meV per atom in nine of ten, but about one magnetic run in fifty ended in another state."}, "notes": ["The moments are spins alone, and a site's is that within a sphere whose radius is about 0.4 of its atom's shortest bond.", "A label such as V1 counts that element's sites, in the structure's order.", "Moments that are too large can reverse the polarisation's sign, as they do in iron.", "r²SCAN puts the magnetic metals Cr, Fe and Co too low in energy beside many of their compounds, so one that has been made can seem unstable, most of all where that element is among its competing phases.", "In our tests r²SCAN made most magnetic metals' net moments too large, a few by over half. A weak moment can be several times too large, and even a large one may not be real."], "caution": "Some of these results are doubtful; see the notes after them.", "values": {"magnetic_order": "ferrimagnetic", "kind_of_order_is_decided_in_this_method": true, "net_moment_μB_per_formula_unit": 2.25, "magnetisation_T": 0.12, "site_moments_μB": {"V1": 0.32, "V2": 0.1, "V3": 0.23, "V4": 0.19, "V5": 0.28, "Fe": -1.73}, "spin_polarisation_at_fermi_level_percent": -7, "list_of_orders": [{"order": "parallel spins on Fe with V1 and V5 opposed", "energy_meV_per_magnetic_atom": 0}, {"order": "spins opposed in all of the Fe–Fe pairs at 9.52 Å", "energy_meV_per_magnetic_atom": 11.3}, {"order": "no moments", "energy_meV_per_magnetic_atom": 95}]}, "structure": {"cell": {"a": 4.752, "b": 4.724, "c": 9.522}, "sites": [["V", "2m", 0, 0.2567, 0], ["V", "2n", 0, 0.2444, 0.5], ["V", "2s", 0.5, 0, 0.1162], ["V", "2s", 0.5, 0, 0.3685], ["V", "4x", 0.2582, 0.5, 0.2428], ["Fe", "1f", 0.5, 0.5, 0], ["Al", "1h", 0.5, 0.5, 0.5], ["Al", "2q", 0, 0, 0.2491]], "relaxed_in": "r²SCAN", "starting_structure": "a calculated one from the Alexandria database"}, "ground_state": {"method": "r²SCAN", "program": "dft", "energy_above_hull_meV_per_atom": 75}, "notes_on_the_results": {"notes": ["By their coarse meshes of k-points, the list's energies can be several meV off.", "The polarisation is averaged over about 0.1 eV, and is negative since it favours the minority spin.", "This is the lowest state found from 21 collinear starts. The list's distances and energies, per Fe, are from rougher runs with fewer k-points, on the structure relaxed from parallel spins. With the two compared states relaxed and with the full k-points, the best other state whose large spins aren't parallel lies 6.8 meV per Fe higher."]}}